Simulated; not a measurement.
{"formula": "Hf2MoFe5B2", "space_group": "P4/mbm", "property": "magnetic ground state among collinear orders", "method": {"name": "r²SCAN", "program": "dft", "known_error": "On metals of V to Ni other than oxides and halides in our tests, it told rightly whether a magnet has a net moment or is an antiferromagnet in 82 of 96, made strong magnets' net moments 14% too large on average, and gave moments to 13 of 22 that have no magnetic order. Its competing phases and elements may have used any of our builds. Put on one zero, their energies agreed within 0.13 meV per atom in nine of ten, but about one magnetic run in fifty ended in another state."}, "notes": ["The moments are spins alone, and a site's is that within a sphere whose radius is about 0.4 of its atom's shortest bond.", "A label such as Fe1 counts that element's sites, in the structure's order.", "The values with spin–orbit coupling rest on a further run, with no atom moved and the spins started along c. All the others leave it out.", "r²SCAN puts the magnetic metals Cr, Fe and Co too low in energy beside many of their compounds, so one that has been made can seem unstable, most of all where that element is among its competing phases.", "Plain r²SCAN's moments in the antiferromagnetic metals that we tested were about right where the measured ones are large, but 1 to 2 μB too high where those are about 2 μB or less. Plain r²SCAN also gives moments, small or large, to many metals that have no magnetic order."], "caution": "Some of these results are doubtful; see the notes after them.", "structure": {"cell": {"a": 8.804, "c": 2.986}, "sites": [["Hf", "4g", 0.1749, 0.6749, 0], ["Mo", "2a", 0, 0, 0], ["Fe", "2c", 0, 0.5, 0.5], ["Fe", "8j", 0.068, 0.219, 0.5], ["B", "4g", 0.3813, 0.8813, 0]], "relaxed_in": "r²SCAN", "starting_structure": "a calculated one from the Alexandria database"}, "values": {"magnetic_order": "antiferromagnetic", "kind_of_order_is_decided_in_this_method": false, "net_moment_μB_per_formula_unit": 0.0, "site_moments_μB": {"Hf": [0.06, -0.06, 0.02, -0.02], "Fe1": [0.49, -0.49], "Fe2": {"from": -0.96, "to": 0.96}}, "with_spin_orbit": {"sizes_of_spin_moments_μB": {"Fe": {"from": 0.46, "to": 0.95}}}, "without_it_on_the_same_k_points": {"sizes_of_spin_moments_μB": {"Fe": {"from": 0.46, "to": 0.95}}}, "list_of_orders": [{"order": "spins opposed in half of the Fe1–Fe2 pairs at 2.55 Å and half of the Fe2–Fe2 pairs at 4.44 Å (0.4 to 0.8 μB on only 9/10 of the Fe)", "energy_meV_per_magnetic_atom": -0.7}, {"order": "spins opposed in half of the Fe1–Fe2 pairs at 2.55 Å, half of the Fe2–Fe2 pairs at 4.44 Å and none of the Fe1–Fe1 pairs at 6.23 Å (0.2 to 0.7 μB on Fe)", "energy_meV_per_magnetic_atom": -0.7}, {"order": "the ground state's order (spins opposed in half of the Fe1–Fe2 pairs at 2.55 Å, half of the Fe2–Fe2 pairs at 4.44 Å and all of the Fe1–Fe1 pairs at 6.23 Å)", "energy_meV_per_magnetic_atom": -0.5}, {"order": "spins opposed in all of the Fe1–Fe2 pairs at 2.55 Å and all of the Fe2–Fe2 pairs at 4.44 Å (0.2 to 0.8 μB on only 7/10 of the Fe)", "energy_meV_per_magnetic_atom": -0.3}, {"order": "parallel spins (0.5 μB on only 1/5 of the Fe)", "energy_meV_per_magnetic_atom": 0}]}, "ground_state": {"method": "r²SCAN", "program": "dft", "energy_above_hull_meV_per_atom": 186}, "notes_on_the_results": {"notes": ["By their coarse meshes of k-points, the list's energies can be several meV off.", "The magnetic order is undecided, since the lowest states are too close to rank with confidence. The values are for one of them. Spins are opposed in half of the Fe1–Fe2 pairs at 2.55 Å and in all of the Fe2–Fe2 pairs at 2.65 Å. DFT often gives a metal weak moments that the real one lacks, so this one's may not be real.", "This is the lowest state found from 84 collinear starts. The list's distances and energies, per Fe, are from rougher runs with fewer k-points, on the structure relaxed from parallel spins. With the two compared states relaxed and with the full k-points, this state lies 3.3 meV per Fe below parallel spins. The list leaves out further states, from −0.2 up."]}}